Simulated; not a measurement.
{"material": "amorphous SiO₂/largely crystalline HfO₂ with an oxide layer of 75% Eu and 25% La", "family": "dipole layers between amorphous silica and largely crystalline hafnia", "design": {"dopant": "Eu", "codopant": "La", "share": 25}, "added_cations_1e14_per_cm2": {"Eu": 5.44, "La": 1.81}, "method": "Learned potentials made this structure. NEP89 quenched the two films, and PET-MAD relaxed them, and then, with every mass set to 25 u, melted the middle of the stack at 5000 K, held it at 3200 K for 4.5 ps, cooled it to 1400 K in 9 ps and then to 100 K, and relaxed it. r²SCAN in VASP at 420 eV (PAW, Γ point, dipole correction) then relaxed it for up to 12 steps, towards 0.12 eV/Å. Atoms tagged 0 stayed where the potentials put them, and those tagged 2 moved as one body. A threshold shift is the vacuum step of a blank, which is the same stack with a layer of HfO₂, less this stack's. The learned potential is poor for open 4f shells, so it melted Y in place of Eu, and only the DFT relaxation tells the two apart. There Eu is trivalent, with its 4f electrons held in the core, so their levels are left out of the gap. Our DFT code has no PAW file of Eu, Gd or Yb with 4f in the core, so VASP calculated these cells. The undoped ones are our DFT code's.", "check_against_measurements": "This method missed its check: for six elements, differences between mean shifts were 0.32 V off, where 0.25 was allowed and predicting no change gives 0.44. That supports a large change's direction, and not its size. The other quantities are unchecked. No measured shift was compared for Eu.", "limits": "There is no silicon channel, gate metal or fixed charge, and the layer was put at the interface by hand. The potentials have no explicit long-range electrostatics. PET-MAD's energies favour large dipoles more than r²SCAN's do, so it probably exaggerates differences between layers. The slab's free faces can set its gap. The melt's height is fixed by an assumed volume for each oxide, which the added thickness mostly repeats.", "note": "This is one small glass. Its step scatters from glass to glass by 0.6 to 1.2 V, depending on the layer, so only the mean of many is a prediction. A state's shares are of its weight inside VASP's PAW spheres, and another division would give other shares.", "zero_of_the_shifts": "The blank only adds HfO₂ to HfO₂, which should shift nothing, yet its vacuum step lies 0.26 ± 0.05 V from that of the stack with no layer, for an unknown cause. So the zero of these shifts is unsure by about that much, and those from the blank were mostly more negative than the measured ones.", "threshold_shift_of_all_cells_V": {"mean": -0.453, "standard_error": 0.068, "cells": 128, "mean_from_the_stack_with_no_layer": -0.188}, "r2SCAN": {"vacuum_step_hafnia_less_silica_eV": -0.861, "slab_gap_eV": 4.212, "highest_filled_state_shares": {"O": 0.92, "Si": 0.0, "Hf": 0.05, "Eu": 0.02, "La": 0.0}, "lowest_empty_state_shares": {"O": 0.18, "Si": 0.0, "Hf": 0.72, "Eu": 0.06, "La": 0.04}, "threshold_shift_V": -1.066, "largest_force_left_eV_per_angstrom": 0.404, "dopants": {"Eu": {"effective_coordination_number": 4.89, "oxygen_bond_angstrom": 2.268, "share_of_its_oxygens_on_Si": 0.37, "share_of_its_oxygens_on_Hf": 0.67}, "La": {"effective_coordination_number": 4.35, "oxygen_bond_angstrom": 2.392, "share_of_its_oxygens_on_Si": 0.27, "share_of_its_oxygens_on_Hf": 0.73}}, "Si_O_Si_bridges": 41, "oxygens_on_one_Si": 14, "O_O_bonds": 0}, "structure_from_the_learned_potentials": {"cell_angstrom": [10.5, 10.5, 29.0], "elements": "O O O O Si O O Si Si Si O O Si O O O O Si Si O O O O O Si Si O Si O O O O O Si Si Si O Si Si Si Si O O O O O O Si O O O O O O O O O O Si Si Si O O Si O O Si O O O Si O O O O O Hf O O Hf O O O O Hf O O O O O O O Hf O Hf O Hf O O Hf O O Hf Hf Hf Hf O Hf Hf O O Hf O O Hf O O O O O O Hf Hf O Hf O O O O O Hf Hf Hf O O Hf O Hf O O Hf O O O Eu O O O O Eu O Eu O Eu O Eu Eu O O O O La O La", "tags": "10110100000110001001000101100101011111111000110110010101111011101001000121111222212212211111221112221112111221121212212121112112121222221221122211111111111111111111", "positions_angstrom": [[1.802, 6.384, 10.431], [8.428, 9.501, 7.235], [1.349, 2.533, 9.324], [1.189, 6.028, 13.063], [6.46, 1.243, 5.758], [4.452, 4.672, 14.629], [7.334, 5.438, 5.475], [0.918, 10.482, 6.272], [5.293, 10.36, 8.003], [8.407, 6.592, 5.934], [3.147, 2.494, 5.841], [6.685, 3.075, 15.389], [5.937, 9.009, 10.427], [2.041, 4.934, 5.812], [6.105, 4.55, 7.725], [6.341, 0.931, 7.351], [5.265, 10.248, 9.617], [0.314, 2.493, 8.085], [7.405, 8.448, 7.93], [1.826, 9.803, 10.064], [0.814, 1.424, 6.995], [8.409, 8.034, 5.103], [5.873, 8.886, 7.542], [4.822, 5.298, 9.875], [0.693, 5.272, 6.679], [4.861, 9.746, 13.043], [5.95, 2.426, 12.187], [3.574, 0.929, 5.887], [9.287, 2.164, 8.478], [5.315, 2.757, 9.567], [3.861, 0.274, 7.362], [3.679, 9.954, 11.985], [2.281, 0.068, 5.374], [0.545, 9.456, 9.096], [0.538, 9.934, 14.181], [2.032, 5.561, 11.799], [7.455, 3.9, 10.605], [0.544, 6.468, 9.394], [9.14, 1.41, 9.92], [3.423, 4.675, 15.926], [2.161, 10.33, 11.564], [7.872, 6.982, 7.426], [10.147, 10.115, 5.324], [5.003, 0.852, 5.088], [6.236, 9.546, 12.001], [10.482, 7.996, 9.418], [0.218, 3.897, 7.344], [6.544, 2.613, 10.686], [2.067, 1.456, 11.626], [9.927, 5.966, 5.908], [1.153, 6.205, 7.907], [4.908, 7.777, 10.59], [7.592, 0.254, 5.098], [1.206, 9.722, 12.701], [3.555, 4.084, 7.852], [7.594, 1.322, 10.387], [3.623, 5.846, 12.112], [2.673, 6.112, 15.843], [1.146, 2.592, 10.928], [6.264, 4.364, 6.093], [4.894, 6.244, 11.17], [9.874, 10.481, 9.626], [9.885, 5.503, 9.88], [4.898, 4.13, 8.766], [10.041, 2.187, 11.116], [6.743, 2.852, 5.644], [3.355, 4.049, 6.226], [1.667, 3.97, 11.567], [0.94, 9.397, 7.476], [4.732, 4.597, 5.538], [8.635, 9.6, 5.626], [7.293, 8.517, 9.609], [4.481, 9.515, 22.096], [0.794, 8.839, 19.517], [6.031, 7.225, 19.702], [3.323, 4.201, 20.183], [1.243, 1.747, 16.704], [7.25, 0.769, 23.856], [1.952, 9.513, 21.89], [0.71, 2.516, 23.478], [7.25, 7.771, 23.868], [2.679, 3.234, 15.903], [7.25, 4.264, 23.862], [4.806, 4.269, 23.904], [9.986, 6.348, 13.996], [4.806, 7.763, 23.907], [4.485, 2.518, 22.091], [8.498, 4.158, 20.367], [8.439, 7.959, 20.269], [9.102, 4.68, 13.299], [3.135, 0.743, 20.364], [7.352, 9.418, 15.508], [5.955, 2.516, 23.485], [9.728, 9.515, 22.099], [1.335, 7.447, 16.582], [5.998, 2.184, 18.415], [6.436, 3.796, 17.353], [4.808, 0.768, 23.907], [7.201, 6.024, 21.907], [5.953, 9.515, 23.488], [4.488, 4.7, 17.218], [3.133, 7.719, 20.181], [1.04, 6.891, 19.998], [0.705, 6.016, 23.481], [2.876, 9.602, 19.15], [6.584, 9.08, 19.879], [7.926, 6.958, 14.734], [3.367, 7.766, 22.376], [5.949, 6.017, 23.488], [9.834, 8.247, 17.326], [4.891, 9.635, 18.916], [8.614, 7.767, 22.389], [4.979, 0.432, 14.133], [7.2, 9.517, 21.903], [7.505, 2.484, 19.708], [4.484, 6.018, 22.088], [10.062, 4.27, 23.909], [8.322, 0.646, 20.085], [2.003, 7.769, 23.854], [0.996, 3.112, 18.483], [9.73, 6.019, 22.095], [2.447, 2.497, 19.64], [9.579, 9.679, 18.734], [7.546, 9.258, 18.145], [3.37, 4.267, 22.373], [6.188, 6.158, 12.157], [5.827, 7.444, 16.474], [1.956, 2.518, 21.89], [10.386, 6.021, 15.974], [2.003, 4.263, 23.847], [7.923, 7.708, 16.616], [3.372, 0.766, 22.373], [8.618, 4.268, 22.388], [10.063, 0.767, 23.907], [9.732, 2.52, 22.095], [0.708, 9.513, 23.48], [2.688, 8.842, 17.265], [8.62, 0.767, 22.385], [2.003, 0.764, 23.844], [7.835, 5.831, 17.593], [7.78, 5.974, 19.69], [1.954, 6.022, 21.894], [10.061, 7.764, 23.912], [7.205, 2.522, 21.901], [8.028, 9.018, 13.5], [2.688, 1.129, 18.033], [10.409, 0.569, 17.736], [9.916, 5.988, 19.356], [6.208, 4.627, 19.3], [4.324, 5.901, 19.157], [8.3, 3.192, 17.976], [10.037, 4.562, 17.622], [9.143, 7.459, 12.526], [4.992, 2.627, 14.019], [1.795, 6.295, 18.317], [5.663, 6.496, 14.415], [8.35, 5.626, 11.336], [1.346, 0.479, 15.12], [0.488, 8.405, 14.824], [9.538, 0.061, 13.88], [4.881, 8.418, 13.944], [8.861, 2.596, 14.296], [10.252, 2.96, 15.902], [5.217, 9.612, 16.424]]}, "structure_after_r2SCAN": {"cell_angstrom": [10.5, 10.5, 29.0], "elements": "O O O O Si O O Si Si Si O O Si O O O O Si Si O O O O O Si Si O Si O O O O O Si Si Si O Si Si Si Si O O O O O O Si O O O O O O O O O O Si Si Si O O Si O O Si O O O Si O O O O O Hf O O Hf O O O O Hf O O O O O O O Hf O Hf O Hf O O Hf O O Hf Hf Hf Hf O Hf Hf O O Hf O O Hf O O O O O O Hf Hf O Hf O O O O O Hf Hf Hf O O Hf O Hf O O Hf O O O Eu O O O O Eu O Eu O Eu O Eu Eu O O O O La O La", "tags": "10110100000110001001000101100101011111111000110110010101111011101001000121111222212212211111221112221112111221121212212121112112121222221221122211111111111111111111", "positions_angstrom": [[1.735, 6.326, 10.445], [8.428, 9.501, 7.235], [1.324, 2.478, 9.341], [1.113, 5.888, 13.06], [6.46, 1.243, 5.758], [3.898, 4.319, 14.242], [7.334, 5.438, 5.475], [0.918, 10.482, 6.272], [5.293, 10.36, 8.003], [8.407, 6.592, 5.934], [3.147, 2.494, 5.841], [6.38, 2.956, 15.029], [5.834, 8.95, 10.373], [2.041, 4.934, 5.812], [6.105, 4.55, 7.725], [6.341, 0.931, 7.351], [5.252, 10.258, 9.611], [0.314, 2.493, 8.085], [7.405, 8.448, 7.93], [1.818, 9.773, 9.977], [0.814, 1.424, 6.995], [8.409, 8.034, 5.103], [5.873, 8.886, 7.542], [4.78, 5.272, 9.865], [0.693, 5.272, 6.679], [4.69, 9.51, 12.995], [5.923, 2.139, 12.049], [3.574, 0.929, 5.887], [9.287, 2.164, 8.478], [5.24, 2.697, 9.492], [3.861, 0.274, 7.362], [3.583, 9.909, 11.916], [2.281, 0.068, 5.374], [0.514, 9.406, 9.068], [0.38, 9.684, 13.998], [1.971, 5.483, 11.802], [7.381, 3.731, 10.513], [0.516, 6.427, 9.377], [9.111, 1.348, 9.873], [3.034, 4.385, 15.649], [2.062, 10.228, 11.507], [7.872, 6.982, 7.426], [10.147, 10.115, 5.324], [5.003, 0.852, 5.088], [6.074, 9.37, 11.97], [10.438, 7.951, 9.4], [0.218, 3.897, 7.344], [6.484, 2.44, 10.566], [1.949, 1.355, 11.673], [9.927, 5.966, 5.908], [1.153, 6.205, 7.907], [4.734, 7.771, 10.421], [7.592, 0.254, 5.098], [1.072, 9.488, 12.524], [3.555, 4.084, 7.852], [7.556, 1.176, 10.269], [3.56, 5.838, 12.077], [2.478, 5.918, 15.653], [1.09, 2.519, 10.941], [6.264, 4.364, 6.093], [4.78, 6.286, 11.094], [9.849, 10.429, 9.587], [9.872, 5.392, 9.721], [4.898, 4.13, 8.766], [9.976, 2.116, 11.106], [6.743, 2.852, 5.644], [3.355, 4.049, 6.226], [1.669, 3.887, 11.542], [0.94, 9.397, 7.476], [4.732, 4.597, 5.538], [8.635, 9.6, 5.626], [7.23, 8.444, 9.613], [4.119, 9.076, 21.769], [0.454, 8.4, 19.21], [5.717, 6.808, 19.388], [2.985, 3.778, 19.875], [0.918, 1.394, 16.46], [6.888, 0.33, 23.528], [1.59, 9.075, 21.562], [0.348, 2.077, 23.151], [6.887, 7.333, 23.54], [2.149, 3.052, 15.784], [6.887, 3.826, 23.534], [4.444, 3.831, 23.577], [9.792, 6.107, 13.792], [4.444, 7.325, 23.58], [4.123, 2.079, 21.764], [8.15, 3.729, 20.051], [8.09, 7.537, 19.964], [8.965, 4.497, 13.011], [2.747, 0.316, 20.055], [7.06, 9.067, 15.337], [5.593, 2.077, 23.157], [9.366, 9.076, 21.771], [1.042, 7.131, 16.369], [5.687, 1.775, 18.014], [6.173, 3.45, 17.03], [4.446, 0.329, 23.58], [6.839, 5.586, 21.579], [5.591, 9.076, 23.16], [4.256, 4.346, 16.799], [2.768, 7.309, 19.896], [0.679, 6.455, 19.72], [0.342, 5.577, 23.153], [2.527, 9.162, 18.926], [6.259, 8.66, 19.598], [7.728, 6.662, 14.53], [3.004, 7.327, 22.048], [5.587, 5.578, 23.16], [9.478, 7.84, 17.076], [4.547, 9.227, 18.705], [8.252, 7.329, 22.062], [4.882, 0.153, 14.113], [6.837, 9.078, 21.575], [7.141, 2.068, 19.362], [4.122, 5.579, 21.76], [9.7, 3.831, 23.582], [7.98, 0.227, 19.789], [1.641, 7.33, 23.526], [0.606, 2.647, 18.267], [9.368, 5.581, 21.767], [2.122, 2.08, 19.328], [9.249, 9.275, 18.463], [7.212, 8.905, 17.892], [3.008, 3.828, 22.045], [6.091, 6.244, 12.04], [5.516, 7.104, 16.308], [1.594, 2.08, 21.562], [10.217, 5.676, 15.717], [1.641, 3.824, 23.52], [7.57, 7.35, 16.392], [3.009, 0.327, 22.046], [8.255, 3.829, 22.06], [9.701, 0.329, 23.58], [9.37, 2.081, 21.768], [0.346, 9.075, 23.152], [2.405, 8.491, 17.05], [8.258, 0.328, 22.057], [1.641, 0.325, 23.516], [7.494, 5.4, 17.297], [7.433, 5.544, 19.399], [1.591, 5.584, 21.567], [9.698, 7.325, 23.584], [6.843, 2.083, 21.573], [7.876, 8.77, 13.349], [2.441, 0.83, 17.71], [10.153, 0.118, 17.476], [9.548, 5.611, 19.085], [5.886, 4.18, 18.991], [3.974, 5.512, 18.798], [7.978, 2.761, 17.675], [9.746, 4.171, 17.326], [9.086, 7.273, 12.333], [4.66, 2.324, 13.736], [1.434, 5.88, 18.047], [5.252, 6.156, 14.276], [8.21, 5.592, 11.067], [1.277, 0.163, 14.915], [0.228, 8.169, 14.65], [9.405, -0.136, 13.703], [4.525, 8.155, 13.806], [8.585, 2.378, 13.866], [9.896, 2.516, 15.58], [4.92, 9.335, 16.298]]}, "run_times": ["melt and quench of 2 cells with the learned potential PET-MAD, 64 runs (164 atoms): 1,841 to 7,386 s each on 4 vCPUs (AMD EPYC, Intel Xeon).", "r²SCAN relaxation in VASP, 128 runs (164 atoms): 1,684 to 7,032 s each on 16 vCPUs (AMD EPYC, Intel Xeon).", "HSE06 single point in VASP, 4 runs (164 atoms): 1,469 to 5,395 s each on 16 vCPUs (AMD EPYC, Intel Xeon)."]}